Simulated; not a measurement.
{"material": "amorphous SiO₂/largely crystalline HfO₂ with an oxide layer of 75% Th and 25% B", "family": "dipole layers between amorphous silica and largely crystalline hafnia", "design": {"dopant": "B", "codopant": "Th", "share": 75}, "added_cations_1e14_per_cm2": {"B": 1.81, "Th": 5.44}, "method": "Learned potentials made this structure. NEP89 quenched the two films, and PET-MAD relaxed them, and then, with every mass set to 25 u, melted the middle of the stack at 5000 K, held it at 3200 K for 4.5 ps, cooled it to 1400 K in 9 ps and then to 100 K, and relaxed it. r²SCAN at 500 eV (PAW, Γ point, dipole correction) then relaxed it for up to 12 steps, towards 0.12 eV/Å. Atoms tagged 0 stayed where the potentials put them, and those tagged 2 moved as one body. The undoped stacks' and crystalline oxides' values were calculated beforehand in the DFT code, with the same PAW files. A threshold shift is the vacuum step of a blank, which is the same stack with a layer of HfO₂, less this stack's.", "check_against_measurements": "This method missed its check: for six elements, differences between mean shifts were 0.32 V off, where 0.25 was allowed and predicting no change gives 0.44. That supports a large change's direction, and not its size. The other quantities are unchecked. No measured shift was compared for B. No measured shift was compared for Th.", "limits": "There is no silicon channel, gate metal or fixed charge, and the layer was put at the interface by hand. The potentials have no explicit long-range electrostatics. PET-MAD's energies favour large dipoles more than r²SCAN's do, so it probably exaggerates differences between layers. The slab's free faces can set its gap. The melt's height is fixed by an assumed volume for each oxide, which the added thickness mostly repeats.", "note": "This is one small glass. Its step scatters from glass to glass by 0.6 to 1.2 V, depending on the layer, so only the mean of many is a prediction. A state's shares are as the DFT code divides it among the atoms, and another division would give other shares.", "zero_of_the_shifts": "The blank only adds HfO₂ to HfO₂, which should shift nothing, yet its vacuum step lies 0.26 ± 0.05 V from that of the stack with no layer, for an unknown cause. So the zero of these shifts is unsure by about that much, and those from the blank were mostly more negative than the measured ones.", "threshold_shift_of_all_cells_V": {"mean": -0.376, "standard_error": 0.064, "cells": 128, "mean_from_the_stack_with_no_layer": -0.111}, "r2SCAN": {"vacuum_step_hafnia_less_silica_eV": -1.027, "slab_gap_eV": 4.488, "highest_filled_state_shares": {"Si": 0.0, "O": 0.95, "Hf": 0.05, "Th": 0.0, "B": 0.0}, "lowest_empty_state_shares": {"Si": 0.0, "O": 0.39, "Hf": 0.59, "Th": 0.02, "B": 0.0}, "threshold_shift_V": -1.374, "largest_force_left_eV_per_angstrom": 0.093, "dopants": {"B": {"effective_coordination_number": 2.98, "oxygen_bond_angstrom": 1.369, "share_of_its_oxygens_on_Si": 0.17, "share_of_its_oxygens_on_Hf": 0.83}, "Th": {"effective_coordination_number": 5.13, "oxygen_bond_angstrom": 2.311, "share_of_its_oxygens_on_Si": 0.4, "share_of_its_oxygens_on_Hf": 0.6}}, "Si_O_Si_bridges": 41, "oxygens_on_one_Si": 14, "O_O_bonds": 0}, "structure_from_the_learned_potentials": {"cell_angstrom": [10.5, 10.5, 30.0], "elements": "Si O O O O O Si Si Si O O Si O O O O Si O Si O O Si Si O O O Si O O Si O O Si Si O Si O Si O O Si Si Si O O O O O Si O O O O O O O O O Si O O O Si O Si O Si O O O Si O Hf Hf Hf O O O O O O O O O O O O Hf Hf Hf O O Hf Hf Hf O Hf Hf O Hf Hf O O O O O Hf O O O Hf Hf O Hf O O O Hf O Hf O O O O O O O O Hf O O O O O O Hf Hf Hf O Hf O O O O Th O Th O O O Th O O O Th O B O O O O O Th Th O B O", "tags": "11100010111010010101100000010100011110001100100101010010101101101001010122221122211221111112112221212121112211112111221221111222221221212221112211111111111111111111111", "positions_angstrom": [[8.755, 6.394, 11.291], [8.987, 5.316, 10.102], [6.053, 0.83, 10.506], [1.648, 9.165, 5.83], [3.771, 7.743, 5.452], [7.476, 1.032, 6.093], [6.18, 3.8, 14.327], [8.667, 5.42, 8.506], [1.679, 9.415, 14.108], [3.614, 4.907, 11.534], [3.274, 6.993, 10.056], [5.131, 8.196, 6.239], [9.931, 2.539, 12.351], [7.151, 5.95, 8.387], [3.136, 3.356, 7.396], [2.355, 4.754, 20.233], [9.757, 3.975, 6.484], [8.359, 6.513, 17.98], [4.71, 3.02, 7.368], [4.81, 3.714, 13.476], [1.965, 4.478, 9.516], [0.182, 9.459, 6.446], [2.316, 7.725, 6.149], [6.136, 0.165, 8.116], [9.752, 8.157, 6.109], [8.655, 4.036, 7.673], [6.038, 0.501, 6.556], [2.239, 2.912, 12.717], [9.465, 2.635, 5.679], [2.546, 5.632, 10.578], [4.958, 1.707, 6.43], [1.26, 6.576, 5.73], [10.224, 6.617, 6.294], [5.35, 10.238, 9.478], [5.668, 3.368, 15.825], [8.2, 6.088, 14.247], [0.792, 8.322, 13.263], [5.891, 5.716, 7.398], [1.317, 1.88, 8.697], [0.708, 3.971, 7.201], [5.628, 2.412, 10.399], [7.451, 9.185, 14.037], [0.189, 0.71, 8.856], [9.818, 6.382, 7.866], [8.089, 9.687, 10.968], [0.458, 9.828, 8.022], [9.933, 0.17, 5.73], [6.915, 3.078, 11.028], [9.016, 1.282, 6.447], [4.231, 2.384, 11.295], [6.062, 6.858, 6.224], [0.003, 0.638, 10.437], [9.345, 1.273, 8.067], [4.539, 5.926, 8.289], [3.769, 0.003, 9.593], [2.402, 7.455, 7.759], [7.298, 7.069, 11.235], [9.585, 5.311, 5.556], [3.684, 3.522, 12.354], [1.38, 6.239, 11.565], [4.741, 8.423, 7.81], [6.405, 8.98, 12.804], [0.829, 7.832, 11.705], [5.104, 2.772, 8.912], [6.913, 8.653, 11.271], [5.697, 9.625, 5.733], [1.774, 3.389, 8.266], [1.597, 8.953, 10.875], [5.662, 4.224, 6.798], [0.886, 0.164, 14.795], [3.788, 7.325, 8.566], [5.722, 8.815, 10.175], [4.454, 4.516, 24.108], [7.954, 9.768, 24.126], [6.204, 1.851, 23.011], [7.954, 0.736, 22.734], [0.986, 2.14, 18.732], [2.648, 2.212, 20.868], [6.206, 8.474, 24.495], [4.455, 3.263, 22.523], [7.958, 8.517, 22.54], [4.346, 2.1, 18.693], [7.991, 1.395, 19.281], [6.202, 5.663, 24.54], [6.201, 0.417, 24.547], [8.249, 3.32, 17.18], [6.115, 2.021, 20.852], [2.411, 4.812, 16.475], [9.89, 0.655, 19.273], [4.581, 8.297, 20.411], [4.13, 10.172, 19.779], [4.454, 0.735, 22.726], [0.909, 8.325, 20.278], [0.874, 3.52, 20.344], [4.453, 9.77, 24.123], [0.954, 0.737, 22.726], [0.954, 4.517, 24.113], [7.975, 3.162, 20.368], [4.456, 8.515, 22.539], [9.316, 4.946, 17.389], [7.952, 4.515, 24.111], [2.573, 0.27, 17.329], [2.704, 0.42, 24.544], [2.667, 2.784, 16.279], [2.736, 7.58, 20.905], [10.352, 2.706, 15.39], [2.706, 7.106, 23.02], [9.7, 3.224, 24.486], [9.827, 2.014, 20.91], [9.233, 5.428, 15.301], [2.643, 0.932, 19.321], [1.032, 1.373, 16.32], [9.707, 8.476, 24.496], [6.024, 0.682, 19.294], [1.613, 8.179, 18.446], [9.857, 0.661, 17.22], [7.954, 5.991, 22.728], [9.703, 1.854, 23.015], [4.415, 7.257, 18.671], [9.705, 7.107, 23.021], [2.706, 5.664, 24.541], [6.471, 9.309, 19.727], [6.284, 1.082, 17.34], [9.928, 7.055, 20.889], [4.111, 4.884, 18.028], [2.705, 3.224, 24.478], [0.949, 3.264, 22.529], [9.705, 0.419, 24.548], [2.704, 1.853, 23.009], [7.953, 3.264, 22.526], [6.033, 7.033, 20.956], [9.704, 5.664, 24.541], [0.956, 5.988, 22.727], [1.177, 10.349, 20.132], [0.954, 8.514, 22.539], [2.998, 8.629, 17.105], [0.954, 9.77, 24.122], [6.205, 7.106, 23.019], [6.203, 3.222, 24.48], [4.534, 1.966, 16.598], [6.619, 4.488, 19.92], [9.567, 4.255, 19.577], [4.455, 5.989, 22.722], [2.704, 8.476, 24.493], [4.45, 4.0, 20.258], [4.892, 9.212, 16.82], [8.335, 1.269, 11.751], [6.717, 9.656, 15.414], [9.486, 9.252, 19.549], [8.108, 7.704, 14.306], [2.313, 0.519, 11.21], [2.328, 8.59, 15.313], [8.923, 5.657, 12.775], [6.761, 5.331, 14.31], [0.309, 4.053, 13.582], [7.348, 2.714, 13.978], [4.103, 6.232, 17.843], [0.804, 4.982, 17.481], [8.406, 10.48, 13.783], [9.81, 7.596, 11.21], [4.769, 0.527, 15.269], [2.726, 10.127, 13.093], [7.985, 7.533, 19.859], [8.08, 1.607, 15.921], [3.468, 6.599, 16.662], [5.416, 9.945, 15.831], [1.865, 5.091, 14.664]]}, "structure_after_r2SCAN": {"cell_angstrom": [10.5, 10.5, 30.0], "elements": "Si O O O O O Si Si Si O O Si O O O O Si O Si O O Si Si O O O Si O O Si O O Si Si O Si O Si O O Si Si Si O O O O O Si O O O O O O O O O Si O O O Si O Si O Si O O O Si O Hf Hf Hf O O O O O O O O O O O O Hf Hf Hf O O Hf Hf Hf O Hf Hf O Hf Hf O O O O O Hf O O O Hf Hf O Hf O O O Hf O Hf O O O O O O O O Hf O O O O O O Hf Hf Hf O Hf O O O O Th O Th O O O Th O O O Th O B O O O O O Th Th O B O", "tags": "11100010111010010101100000010100011110001100100101010010101101101001010122221122211221111112112221212121112211112111221221111222221221212221112211111111111111111111111", "positions_angstrom": [[8.768, 6.29, 11.315], [9.018, 5.267, 10.085], [6.074, 0.776, 10.494], [1.648, 9.165, 5.83], [3.771, 7.743, 5.452], [7.476, 1.032, 6.093], [6.244, 3.568, 14.317], [8.667, 5.42, 8.506], [1.813, 9.242, 14.141], [3.628, 4.837, 11.555], [3.292, 6.963, 10.063], [5.131, 8.196, 6.239], [10.023, 2.315, 12.474], [7.151, 5.95, 8.387], [3.136, 3.356, 7.396], [2.512, 4.444, 20.17], [9.757, 3.975, 6.484], [8.545, 6.228, 17.966], [4.71, 3.02, 7.368], [4.872, 3.573, 13.461], [1.98, 4.455, 9.524], [0.182, 9.459, 6.446], [2.316, 7.725, 6.149], [6.136, 0.165, 8.116], [9.752, 8.157, 6.109], [8.655, 4.036, 7.673], [6.038, 0.501, 6.556], [2.299, 2.771, 12.687], [9.465, 2.635, 5.679], [2.58, 5.592, 10.592], [4.958, 1.707, 6.43], [1.26, 6.576, 5.73], [10.224, 6.617, 6.294], [5.366, 10.184, 9.475], [5.746, 3.062, 15.788], [8.262, 5.866, 14.241], [0.858, 8.195, 13.314], [5.891, 5.716, 7.398], [1.317, 1.88, 8.697], [0.708, 3.971, 7.201], [5.67, 2.364, 10.372], [7.523, 8.974, 14.042], [0.189, 0.71, 8.856], [9.818, 6.382, 7.866], [8.1, 9.616, 10.985], [0.458, 9.828, 8.022], [9.933, 0.17, 5.73], [6.973, 3.007, 10.999], [9.016, 1.282, 6.447], [4.278, 2.328, 11.262], [6.062, 6.858, 6.224], [0.013, 0.609, 10.429], [9.345, 1.273, 8.067], [4.539, 5.926, 8.289], [3.784, -0.068, 9.597], [2.402, 7.455, 7.759], [7.319, 6.977, 11.221], [9.585, 5.311, 5.556], [3.728, 3.432, 12.344], [1.408, 6.171, 11.576], [4.741, 8.423, 7.81], [6.447, 8.844, 12.823], [0.846, 7.746, 11.748], [5.104, 2.772, 8.912], [6.936, 8.562, 11.274], [5.697, 9.625, 5.733], [1.774, 3.389, 8.266], [1.565, 8.889, 10.908], [5.662, 4.224, 6.798], [1.026, -0.074, 14.927], [3.788, 7.325, 8.566], [5.752, 8.759, 10.169], [4.634, 4.219, 24.106], [8.134, 9.472, 24.124], [6.383, 1.555, 23.009], [8.134, 0.44, 22.731], [1.147, 1.827, 18.714], [2.811, 1.929, 20.859], [6.385, 8.177, 24.493], [4.634, 2.966, 22.521], [8.137, 8.221, 22.538], [4.504, 1.802, 18.708], [8.145, 1.101, 19.279], [6.381, 5.367, 24.538], [6.38, 0.121, 24.545], [8.321, 3.079, 17.162], [6.284, 1.726, 20.847], [2.587, 4.555, 16.462], [10.033, 0.349, 19.276], [4.751, 7.988, 20.407], [4.292, 9.873, 19.807], [4.634, 0.439, 22.724], [1.085, 8.035, 20.28], [1.048, 3.208, 20.336], [4.633, 9.474, 24.121], [1.133, 0.44, 22.724], [1.133, 4.221, 24.111], [8.141, 2.861, 20.363], [4.636, 8.219, 22.537], [9.455, 4.653, 17.371], [8.132, 4.219, 24.109], [2.731, 0.016, 17.337], [2.883, 0.123, 24.542], [2.81, 2.528, 16.31], [2.906, 7.278, 20.913], [10.456, 2.48, 15.432], [2.885, 6.809, 23.018], [9.88, 2.927, 24.484], [9.993, 1.712, 20.908], [9.32, 5.2, 15.269], [2.808, 0.616, 19.34], [1.154, 1.186, 16.41], [9.886, 8.18, 24.494], [6.185, 0.382, 19.285], [1.812, 7.911, 18.449], [9.952, 0.424, 17.238], [8.134, 5.695, 22.726], [9.883, 1.558, 23.013], [4.636, 6.881, 18.727], [9.885, 6.81, 23.019], [2.885, 5.368, 24.539], [6.639, 9.008, 19.725], [6.433, 0.801, 17.332], [10.101, 6.764, 20.886], [4.288, 4.564, 17.991], [2.885, 2.928, 24.476], [1.129, 2.967, 22.527], [9.884, 0.123, 24.546], [2.884, 1.556, 23.007], [8.133, 2.968, 22.524], [6.212, 6.742, 20.97], [9.883, 5.368, 24.539], [1.135, 5.692, 22.725], [1.336, 10.052, 20.148], [1.134, 8.218, 22.537], [3.144, 8.376, 17.069], [1.133, 9.474, 24.12], [6.384, 6.81, 23.017], [6.382, 2.925, 24.478], [4.646, 1.658, 16.614], [6.797, 4.198, 19.93], [9.735, 3.925, 19.539], [4.635, 5.692, 22.72], [2.884, 8.18, 24.491], [4.624, 3.707, 20.24], [5.051, 8.947, 16.94], [8.341, 1.186, 11.791], [6.833, 9.347, 15.463], [9.654, 8.944, 19.536], [8.171, 7.481, 14.264], [2.324, 0.444, 11.232], [2.554, 8.356, 15.251], [8.932, 5.463, 12.745], [6.832, 5.098, 14.348], [0.385, 3.882, 13.63], [7.402, 2.488, 13.922], [4.277, 5.921, 17.852], [0.947, 4.697, 17.401], [8.467, 10.284, 13.816], [9.813, 7.501, 11.311], [4.884, 0.204, 15.31], [2.781, 10.014, 13.095], [8.146, 7.24, 19.852], [8.211, 1.354, 15.904], [3.635, 6.342, 16.69], [5.552, 9.654, 15.907], [2.063, 4.804, 14.643]]}, "run_times": ["melt and quench of 2 cells with the learned potential PET-MAD, 64 runs (167 atoms): 2,367 to 5,486 s each on 4 vCPUs (AMD EPYC, Intel Xeon).", "r²SCAN relaxation, 128 runs (167 atoms): 151 to 1,305 s each on 16 vCPUs (AMD EPYC, Intel Xeon).", "HSE06 single point, 4 runs (167 atoms): 779 to 1,494 s each on 16 vCPUs (AMD EPYC, Intel Xeon)."]}